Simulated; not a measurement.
{"film": "amorphous InGaZnO₄", "defect": "one H in an oxygen vacancy", "method": "Plane-wave PAW DFT in VASP 6.6.1, with the potentials In_d, Ga_d_GW, Zn, O and H, at 450 eV, in a periodic amorphous cell of about 72 metal atoms, made self-consistent at the one k-point (¼, ¼, ¼). Each run begins with a rough one in PBEsol, which in a charged cell gives a BRMIX warning, as it starts from neutral atoms. Every run is a single point at a structure that r²SCAN relaxed in our DFT code, in a cell that a learned potential had quenched. A defect's structure is a minimum from a search about one site. It needn't be the lowest there, nor its charge the stable one. The cell has one defect for about 100 O, and a uniform background cancels any charge. Its O are matched to the perfect film's by the least movement, which also names any vacant site, and a distance from the defect is from the nearest of that site and its H. r²SCAN and LAK are meta-GGAs, and HSE06 is a screened hybrid. A quadrupole coupling, as NMR sees it, is C_Q = eQV_zz/h, where V_zz is the largest principal value in size of the electric field gradient at the nucleus, with the atoms at rest and no spin. η is that tensor's asymmetry, from 0 to 1, and near 1 the sign of C_Q means little. Q is 2.85783 for ²H, −25.58 for ¹⁷O, 772 for ¹¹⁵In, 107 for ⁷¹Ga and 122 for ⁶⁷Zn, in mb (Pyykkö, Mol. Phys. 116, 1328, 2018), the last good to 8%. The cores are frozen, so their polarisation is left out. The atoms described are any H, any hydroxyl's O, the nearest metal to any H on metal and, where electrons are trapped, the nearby metal or pair of metals whose spheres gain most s electrons in r²SCAN. Beside an H, those must also match the metals that hold the electrons in our DFT code. If that leaves no O or no metal, the most changed one is added, which is that within 4 Å whose 1s level the defect moves most, up or down. In, Ga and Zn count as bonded to O within 2.65, 2.35 and 2.5 Å, and to H within 2.45, 2.2 and 2.25, and H to O within 1.3.", "film's_making": "The film is modelled by 8 cubic, periodic and stoichiometric cells of 168 atoms, with no surface and no hydrogen of their own. A learned potential cooled each from a melt, at 10 K/ps from 1,900 to 700 K, at no pressure. r²SCAN relaxed the cells to zero pressure, though a cube keeps a shear stress of about 1 GPa, and aged them: it put a vacancy (neutral, and +2) or a proton at each O, or a hydride beside each metal atom, relaxed, undid that and relaxed again, and kept any form that was over 0.04 eV lower with no O–O or metal–metal bond. A wider search can still find lower ones. A sputtered or ALD film isn't made so, and its structure may differ.", "known_errors": "Against PySCF's r²SCAN with all electrons in 11 small molecules, the gradients at In, Ga and Zn were on average 10 to 12% too small with the usual potentials, and 2 to 4% with semicore ones, which free the next s and p shells. With either they were about 4% too small at O, and 3% too large at H. In four cells of amorphous InGaZnO₄, semicore potentials raised In's by 10%, Ga's by 9% and Zn's by 4%. No value here is corrected for that. In five defects' cells with the usual potentials, a cutoff of 600 eV or four k-points moved an element's in r²SCAN by under 1% on average. No larger cell was tried, and no second code has repeated a film.", "lab_check": "Against seven measured couplings of Zn, Ga and O in crystalline oxides and hydroxides, r²SCAN's median miss was 20%, which misses our bar of 15%, LAK's 20% and HSE06's 18%. r²SCAN's were 20 to 26% too small at three Ga, 43% at the one Zn, and up to 17% too large at three O. With semicore potentials, which we tried afterwards, its median miss was 18%. We found none at In or H, or in a film.", "series": "Quadrupole couplings: single H atoms in oxygen vacancies in amorphous InGaZnO₄", "cell": {"name": "cell 2, site 134", "atoms_with_no_defect": "In24 Ga24 Zn24 O96", "side_Å": 12.93, "film's_density_g/cm³": 5.84}, "charge": "+1", "hydrogen_is": "H on metal", "metals_about_the_vacant_site_in_the_perfect_film": "In3Zn", "atoms_within_4_Å_of_the_defect_or_described_below,_by_their_numbers_in_this_cell,_xyz_in_Å": "the vacant site: -0.04 -0.01 0.68; H 167: 0.00 0.00 0.00; Zn 54: 1.53 -0.42 -0.66; In 0: -1.36 -1.37 -0.25; O 88: 0.90 1.85 1.97; O 80: 0.64 -2.41 -0.08; O 106: 0.92 1.63 -1.68; In 16: 0.12 2.51 0.02; O 151: -2.69 -0.28 1.03; In 9: 0.70 0.22 3.32; O 96: -1.87 2.02 -0.60; O 81: -1.65 -0.60 -2.36; O 133: 1.68 -1.40 2.66; O 90: -1.12 -2.44 1.99; Ga 45: 0.72 -2.70 1.74; Zn 70: -0.47 0.98 -2.80; O 161: 3.11 0.26 0.20; O 156: -1.35 0.37 3.52; O 137: 2.32 -1.56 -2.08; Ga 46: -3.44 1.02 0.02; In 22: 3.03 1.86 1.60; In 14: -2.61 -1.21 3.08; O 144: 2.55 3.05 -0.19; Zn 67: 1.30 -3.42 -1.58", "about_this_form": ["This form is a minimum in r²SCAN, but not in HSE06. Relaxing it in HSE06 in our DFT code led to another structure, with a move of 0.6 Å. All values here, HSE06's included, are at r²SCAN's structure."], "nuclei": [{"nucleus": "²H of atom 167", "is": "an H on metal", "neighbours_(and_how_many_O_each_metal_has)": "Zn at 1.72 Å (4 O), In at 1.94 Å (5 O); nearest O at 2.50 and 2.52 Å", "C_Q_MHz": {"r²SCAN": 0.036, "LAK": 0.037, "HSE06": 0.038}, "η": {"r²SCAN": 0.95, "LAK": 0.95, "HSE06": 0.93}}, {"nucleus": "¹⁷O of atom 144", "is": "the most changed O within 4 Å", "neighbours_(and_how_many_O_each_metal_has)": "Zn at 1.89 Å (4 O), Ga at 1.89 Å (5 O), In at 2.20 Å (6 O), In at 2.49 Å (5 O)", "from_the_defect_Å": 3.98, "in_the_perfect_film": "Ga at 1.83 Å (4 O), Zn at 1.87 Å (4 O), In at 2.18 Å (6 O)", "moved_from_there_Å": 0.32, "in_the_perfect_film_in_r²SCAN": {"C_Q_MHz": 3.85, "η": 0.87}, "C_Q_MHz": {"r²SCAN": -2.9, "LAK": -2.73, "HSE06": -3.06}, "η": {"r²SCAN": 0.68, "LAK": 0.65, "HSE06": 0.67}}, {"nucleus": "⁶⁷Zn of atom 54", "is": "the nearest metal to an H on metal", "neighbours": "O at 1.92, 1.99, 2.25 and 2.37 Å; H at 1.72 Å; nearest metal Ga at 3.03 Å", "from_the_defect_Å": 1.72, "in_the_perfect_film": "O at 1.91, 2.00, 2.05 and 2.13 Å; nearest metal Ga at 3.07 Å", "moved_from_there_Å": 0.31, "in_the_perfect_film_in_r²SCAN": {"C_Q_MHz": 33.0, "η": 0.27}, "C_Q_MHz": {"r²SCAN": 24.1, "LAK": 24.9, "HSE06": 24.9}, "η": {"r²SCAN": 0.24, "LAK": 0.24, "HSE06": 0.26}}], "other_atoms_within_4_Å": {"columns": "the atom (and its neighbours), its distance from the defect in Å, C_Q in MHz in the perfect film in r²SCAN, the same here in r²SCAN, LAK and HSE06, and η here in r²SCAN", "rows": ["In 0 (5 O and 1 H, was 6 O) 1.94 -295 -235 -236 -247 0.83", "O 88 (In4) 2.46 -1.70 -2.86 -2.67 -3.02 0.30", "O 80 (InGaZn2) 2.50 -2.81 2.71 2.56 2.89 0.99", "O 106 (InGaZn2, was InGaZn) 2.52 3.46 2.78 2.65 2.94 0.29", "In 16 (5 O) 2.52 188 -316 -312 -335 0.77", "O 151 (In2Ga) 2.68 5.28 6.33 5.94 6.57 0.44", "In 9 (4 O, was 5 O) 2.76 -307 -284 -281 -304 0.47", "O 96 (InGa2) 2.82 5.18 5.42 5.10 5.63 0.07", "O 81 (In2GaZn) 2.94 2.31 2.15 2.07 2.16 0.20", "O 133 (InGaZn) 2.97 5.10 5.16 4.77 5.39 0.74", "O 90 (In3Ga) 2.97 3.67 3.19 2.94 3.35 0.66", "Ga 45 (4 O) 2.99 -15.2 -15.9 -15.9 -16.7 0.25", "Zn 70 (4 O) 3.00 -17.5 -20.3 -20.6 -20.9 0.79", "O 161 (InGaZn) 3.12 4.81 4.95 4.60 5.13 0.38", "O 156 (In3) 3.15 4.95 5.72 5.21 6.00 0.12", "O 137 (GaZn3) 3.48 2.59 2.68 2.57 2.77 0.52", "Ga 46 (4 O, was 5 O) 3.59 -21.8 -30.3 -30.6 -31.7 0.57", "In 22 (6 O) 3.71 195 251 248 262 0.53", "In 14 (6 O) 3.72 196 217 214 227 0.39", "Zn 67 (4 O) 3.99 -23.8 -25.6 -26.0 -26.9 0.99"]}, "run_times": ["r²SCAN ground state, with core levels and field gradients, in VASP, 2 runs (168 atoms): 884 to 1,333 s each on 16 vCPUs (AMD EPYC).", "LAK ground state, with core levels and field gradients, in VASP (168 atoms): 808 s on 16 vCPUs (AMD EPYC).", "HSE06 ground state, with core levels and field gradients, in VASP (168 atoms): 3,854 s on 16 vCPUs (Intel Xeon)."]}